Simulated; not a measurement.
{"formula": "Ca2Pd3Ga4Ge", "space_group": "P-4m2", "property": "relaxed structure and formation energy", "method": {"name": "r²SCAN", "program": "dft", "known_error": "On alloys and other crystals with few anions or none in our tests, it missed measured formation enthalpies by 0.05 eV per atom and volumes by 1.5% on average. Its competing phases and elements may have used any of our builds. Put on one zero, their energies agreed within 0.13 meV per atom in nine of ten, but about one magnetic run in fifty ended in another state."}, "notes": ["A learned potential took the relaxation's first steps, and DFT finished it. No distortion of lower symmetry was looked for, except any that an order of spins or orbitals brings, so the crystal may be unstable against one.", "The hull is built from a list of measured and predicted phases of these elements, in the same method. Most of those were relaxed by a learned potential and then loosely by DFT, which in a few left the potential's cell as it was.", "In our tests the cohesive energies of 22 transition metals missed by 0.4 eV per atom on average, and a compound carries its elements' errors in proportion.", "The states at the Fermi level are averaged over about 0.1 eV.", "A label such as Pd1 counts that element's sites, in the structure's order.", "Our list of phases has no other structure of this formula, so none was compared."], "structure": {"cell": {"a": 4.18, "c": 10.849}, "sites": [["Ca", "2g", 0, 0.5, 0.2508], ["Pd", "1a", 0, 0, 0], ["Pd", "2g", 0, 0.5, 0.6318], ["Ga", "1c", 0.5, 0.5, 0.5], ["Ga", "1d", 0, 0, 0.5], ["Ga", "2g", 0, 0.5, 0.8605], ["Ge", "1b", 0.5, 0.5, 0]], "relaxed_in": "r²SCAN", "before_relaxation": {"source": "a calculated one from the Alexandria database", "space_group": "P-4m2", "cell": {"a": 4.2, "c": 11.053}, "sites": [["Ca", "2g", 0, 0.5, 0.2524], ["Pd", "1a", 0, 0, 0], ["Pd", "2g", 0, 0.5, 0.6339], ["Ga", "1c", 0.5, 0.5, 0.5], ["Ga", "1d", 0, 0, 0.5], ["Ga", "2g", 0, 0.5, 0.8597], ["Ge", "1b", 0.5, 0.5, 0]]}}, "values": {"formation_energy_eV_per_atom": -0.663, "energy_above_hull_meV_per_atom": 53, "cohesive_energy_eV_per_atom": 3.83, "band_gap_eV": 0.0, "states_at_fermi_level_per_eV_per_atom": 0.42, "unenhanced_sommerfeld_coefficient_mJ_per_K2_per_mol_of_atoms": 0.98, "density_g_per_cm3": 6.58, "volume_Å3_per_atom": 18.95, "magnetic_order": "none", "dimensions_of_bonding": 3, "is_polar": false, "nearest_neighbours_Å": {"Pd–Ga": 2.48, "Ga–Ge": 2.58, "Ca–Ga": 3.19}, "neighbours": {"Ca": "8 Ga (4 at 3.19 and 4 at 3.42 Å), 6 Pd (4 at 3.22 and 2 at 3.43 Å) and 2 Ge at 3.43 Å", "Pd1": "4 Ga at 2.58 Å, 4 Ge at 2.96 Å and 4 Ca at 3.43 Å [distorted cuboctahedron]", "Pd2": "5 Ga (1 at 2.48 and 4 at 2.53 Å) and 4 Ca at 3.22 Å", "Ga1 and Ga2": "4 Pd at 2.53 Å, 4 Ga at 2.96 Å and 4 Ca at 3.42 Å [distorted cuboctahedron]", "Ga3": "3 Pd (1 at 2.48 and 2 at 2.58 Å), 2 Ge at 2.58 Å and 4 Ca at 3.19 Å", "Ge": "4 Ga at 2.58 Å, 4 Pd at 2.96 Å and 4 Ca at 3.43 Å [distorted cuboctahedron]"}, "lowest_mixture_of_other_formulas": [{"formula": "CaPdGa3", "space_group": "Cmcm", "share_of_atoms": 0.444, "formation_energy_eV_per_atom": -0.653, "structure_is_by_analogy": true}, {"formula": "CaPd3Ga2", "space_group": "Imma", "share_of_atoms": 0.267, "formation_energy_eV_per_atom": -0.818, "structure_is_from": "our own calculations"}, {"formula": "Ca2PdGe3", "space_group": "P6/mmm", "share_of_atoms": 0.2, "formation_energy_eV_per_atom": -0.746}, {"formula": "PdGa", "space_group": "P2_13", "share_of_atoms": 0.089, "formation_energy_eV_per_atom": -0.656, "structure_is_from": "the Materials Project"}], "energy_above_that_mixture_meV_per_atom": 53}, "notes_on_the_results": {"notes": ["The formation energy is relative to fcc Ca, fcc Pd (ferromagnetic in r²SCAN, unlike the real metal; the moments lower that metal by about 10 meV per Pd atom), α-Ga and diamond Ge.", "No lower state came from starting with parallel or opposed spins."]}, "run_times": {"relaxation_and_ground_state": ["The learned potential PET-MAD, first guess at the structure, which DFT may not use (10 atoms): 10 s on 4 vCPUs (AMD EPYC).", "r²SCAN single point, 9 runs (10 atoms): from 10 s (216 k-points, light settings) to 21 s (196 k-points, spin-polarised, light settings) on 4 vCPUs (AMD EPYC), summing to 2.6 min.", "r²SCAN single point, 3 runs (20 atoms, spin-polarised, light settings): from 16 s to 23 s (both of those: 98 k-points) on 16 vCPUs (AMD EPYC), summing to 57 s.", "r²SCAN relaxation (10 atoms, 196 k-points, 5 steps): 24 s on 4 vCPUs (AMD EPYC).", "r²SCAN single point with band energies (10 atoms, 256 k-points, bands at 115 k-points): 14 s on 16 vCPUs (AMD EPYC).", "Together these used 32 vCPU-minutes."]}}